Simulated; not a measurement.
{"molecule": "PMe2(NEt2)", "what": "The cross section and rate for the ionisation of (diethylamino)dimethylphosphine by electrons, with its polarisability, in the gas", "formula": "C6H16NP", "ligands": {"Me": "methyl", "NEt2": "diethylamido"}, "about": "Each species is calculated as one molecule in vacuum, in its lowest form found. Molecules are chosen to fill series, and some have never been made.", "series": ["The ions of MMe2(NEt2), in the gas", "The ions of P(NEt2)X2, in the gas", "The ions of PMe2X, in the gas"], "method": {"structure": "The lowest form found of the neutral, a singlet, from starts that the learned potential OrbMol-v2 proposed. It was relaxed in ωB97X-D3(BJ), in PySCF.", "cross_section": "The binary-encounter-Bethe (BEB) model of Kim and Rudd (Phys. Rev. A 50, 3954), a formula with no fitted constant, on the binding and kinetic energies of Hartree–Fock orbitals from PySCF 2.15.1. Those are in def2-TZVP. The level with the largest share (88%) of the orbital that ωB97X-D3(BJ)'s ion lacks is moved to ωB97M-V's vertical ionisation energy, as is any that lies above that, and the others keep Hartree–Fock's energies, which are often too deep. The rates depend strongly on those levels, so they're rougher than the peak. It's the total over all the ions that a collision gives, but leaves out excitation followed by autoionisation. Orbitals of like energies are listed together. Atoms beyond Ne have that basis uncontracted, and SBKJC core potentials, after Huo and Kim (Chem. Phys. Lett. 319, 576). Ionisation from those cores is left out.", "on_G₀W₀'s_levels": "The same sum, on ωB97X-D3(BJ)'s orbitals in that basis, with their binding energies from PySCF's G₀W₀ (density-fitted, by analytic continuation), and with no level moved. Each estimates a band of the photoelectron spectrum, without spin–orbit coupling, though beyond about 20 eV a real band often breaks up into satellites. Levels that DFT puts deeper than 40 eV only keep DFT's energies, and are marked so. A level's make-up is Löwdin's, in the free atoms' orbitals.", "dipole_and_polarisability": "ωB97M-V without its VV10 term, in PySCF, with all electrons in x2c-TZVPPall and diffuse functions. The polarisability is the electronic part alone, from the dipole in small static fields."}, "checks_against_measurements": ["On 13 measured peak cross sections of main-group molecules (etchants, CO2 and halides of Si, Ga, Ge and Sn), BEB on Hartree–Fock's levels is off by a mean of 1.54 Å² (20.6%), and it misses the limits that were set beforehand (20% in values, 50% in their differences, and 85% of those with the right sign). Its mean signed error is -9.8%, and its largest is 3.71 Å². Its differences between related molecules are 38% off, and 10 of the 11 that are clearly not zero have the right sign. On those 13, BEB on G₀W₀'s levels is off by 22.7%, and misses the limits too. On 7 more (alcohols, oxides of nitrogen and C2H2), which are too few to judge, the two are off by 12.5% and 20.6%, or 16.1% and 19.5% with a rough value for SiMe4.", "The rates, and the cross sections away from the peak, aren't checked.", "On 240 measured photoelectron bands up to 20 eV, of 50 small closed-shell molecules with no metal (matched in order), G₀W₀ is off by a mean of 0.24 eV (1.6%) and at most 1.0 eV, which passes the limit of 3% that was set beforehand. On 58 measured first bands of closed shells, many with heavy atoms, G₀W₀ is off by a mean of 0.15 eV (1.3%) and at most 0.5 eV, which passes the limit of 3% that was set beforehand. Radicals' aren't checked.", "On 16 measured polarisabilities (of hydrides, halides, three metallocenes and OsO4), ωB97M-V is off by a mean of 0.31 Å³ (3.6%), which passes the limit of 6% that was set beforehand, as do its trends. It had no case like this one, so this counts as unchecked."], "vertical_ionisation_energy_eV": {"ωB97M-V": 7.97, "PBE0-D3(BJ)": 7.76, "r²SCAN-D4": 7.64, "B2GP-PLYP-D3(BJ)": 7.94, "CCSD(T)": 8.03}, "Hartree–Fock_orbitals_[binding_eV,kinetic_eV,electrons]": [[8.9, 21.9, 2], [9.4, 44.3, 2, "moved to the ionisation energy"], [12.6, 31.4, 4], [13.1, 31.2, 2], [14.0, 30.9, 6], [14.7, 27.2, 4], [15.0, 27.8, 2], [15.4, 30.1, 2], [15.6, 25.9, 4], [16.2, 27.0, 2], [17.4, 25.6, 4], [19.4, 29.4, 2], [22.1, 33.2, 2], [23.3, 35.1, 2], [25.2, 33.5, 2], [26.1, 36.9, 2], [27.3, 28.8, 2], [27.9, 36.1, 2], [33.0, 44.1, 2], [305.5, 435.9, 12], [422.8, 601.8, 2]], "BEB_cross_section_Å²": {"8 eV": 0.0056, "10 eV": 0.632, "12 eV": 1.43, "15 eV": 3.12, "20 eV": 7.95, "30 eV": 15.2, "50 eV": 21.2, "70 eV": 22.4, "100 eV": 21.7, "200 eV": 17.0, "500 eV": 9.89, "1000 eV": 5.97}, "its_peak": {"eV": 73, "Å²": 22.4}, "BEB_rate_coefficient_for_Maxwellian_electrons_m³_per_s": {"kT = 2 eV": {"value": 7.9e-16, "with_the_methods'_highest_and_lowest_ionisation_energies": [7.8e-16, 8.8e-16]}, "kT = 3 eV": {"value": 5.2e-15, "with_the_methods'_highest_and_lowest_ionisation_energies": [5.1e-15, 5.5e-15]}, "kT = 5 eV": {"value": 3e-14, "with_the_methods'_highest_and_lowest_ionisation_energies": [3e-14, 3.2e-14]}, "kT = 10 eV": {"value": 1.5e-13, "with_the_methods'_highest_and_lowest_ionisation_energies": [1.5e-13, 1.6e-13]}}, "on_G₀W₀'s_levels": {"G₀W₀_levels_[binding_eV,kinetic_eV,electrons,make-up]": [[8.3, 36.4, 2, "39% N 2p, 26% P 3p"], [8.5, 32.2, 2, "38% P 3p, 28% N 2p"], [11.8, 30.2, 2, "57% C 2p, 21% H 1s"], [11.8, 33.6, 2, "46% C 2p, 33% H 1s"], [12.3, 31.5, 2, "49% C 2p, 43% H 1s"], [13.0, 32.4, 4, "60% C 2p, 28% H 1s"], [13.3, 29.9, 2, "55% C 2p, 36% H 1s"], [13.8, 27.9, 4, "60% C 2p, 34% H 1s"], [14.2, 29.7, 4, "58% C 2p, 27% H 1s"], [14.6, 26.3, 4, "60% C 2p, 30% H 1s"], [15.0, 27.0, 2, "60% C 2p, 24% H 1s"], [16.1, 26.0, 4, "56% C 2p, 21% H 1s"], [17.6, 31.0, 2, "41% C 2p, 23% H 1s"], [19.7, 33.5, 2, "26% H 1s, 25% C 2s"], [20.8, 36.0, 2, "36% C 2s, 31% H 1s"], [22.1, 34.4, 2, "52% C 2s, 37% H 1s"], [22.9, 38.2, 2, "44% C 2s, 29% H 1s"], [23.7, 28.6, 2, "43% C 2s, 24% H 1s"], [24.3, 37.0, 2, "57% C 2s, 25% H 1s"], [27.9, 44.3, 2, "42% N 2s, 25% C 2s"], [279.5, 435.5, 12, "99% C 1s", "DFT's"], [391.7, 601.4, 2, "100% N 1s", "DFT's"]], "BEB_cross_section_Å²": {"10 eV": 0.616, "12 eV": 1.41, "15 eV": 3.79, "20 eV": 9.43, "30 eV": 17.5, "50 eV": 23.8, "70 eV": 24.9, "100 eV": 23.9, "200 eV": 18.6, "500 eV": 10.7, "1000 eV": 6.47}, "its_peak": {"eV": 70, "Å²": 24.9}, "BEB_rate_coefficient_for_Maxwellian_electrons_m³_per_s": {"kT = 2 eV": 8.5e-16, "kT = 3 eV": 5.9e-15, "kT = 5 eV": 3.5e-14, "kT = 10 eV": 1.8e-13}, "agreement": "Its first level, at 8.32 eV, is 4% above ωB97M-V's vertical ionisation energy. Its peak is 11% above that on Hartree–Fock's levels, and its rate at kT = 3 eV is 13% above theirs."}, "in_ωB97M-V": {"dipole_moment_D": 1.33, "mean_polarisability_Å³": 16.7}, "atoms_in_ωB97X-D3(BJ)_Å": "P 0.000 0.000 0.000; C -1.368 -0.135 1.218; H -1.183 -0.898 1.991; H -2.303 -0.377 0.692; H -1.495 0.839 1.716; C 1.386 0.254 1.188; H 2.342 0.236 0.643; H 1.419 -0.500 1.991; H 1.278 1.248 1.650; C 2.030 -1.730 -2.204; C 0.528 -1.813 -1.929; N 0.167 -1.598 -0.533; C 0.324 -2.743 0.354; C -0.866 -3.701 0.307; H 2.251 -1.944 -3.262; H 2.592 -2.451 -1.589; H 2.406 -0.720 -1.974; H 0.001 -1.061 -2.537; H 0.140 -2.797 -2.246; H 1.254 -3.288 0.105; H 0.461 -2.382 1.385; H -1.031 -4.082 -0.712; H -1.786 -3.187 0.626; H -0.702 -4.567 0.969", "run_times": ["ωB97X-D3(BJ) relaxations of a neutral species, with its vibrations, and its single points in four functionals and with spin–orbit coupling, and its ions at that structure, its Hartree–Fock orbitals and its dipole in small fields, in PySCF (24 atoms): 929 s on 8 vCPUs (Intel Xeon).", "ωB97X-D3(BJ) single points of a neutral and its cation, with the neutral's Hartree–Fock orbitals and G0W0 levels, in PySCF (24 atoms): 205 s on 8 vCPUs (Intel Xeon)."]}